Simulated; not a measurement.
{"formula": "TlZnInBr4", "space_group": "P2_1/m", "property": "effective masses", "method": {"name": "r²SCAN+rVV10 without spin–orbit coupling or phonons, as the bare bands' conductivity masses, averaged over each edge's carriers at 300 K", "program": "The DFT code and BoltzTraP2 26.3.1", "known_error": "Without spin–orbit coupling, masses in compounds of Tl, Pb, Bi, Po or At can be far off, and in our tests on two lead chalcogenides were about four times the measured ones or more."}, "notes": ["A carrier's mass is the harmonic mean over directions.", "The distance to the next band is the least at one k-point, among the states within 0.1 eV of the edge.", "Spin–orbit coupling on its heavy atoms can change the masses markedly.", "Coordinates of k are in the reciprocal axes of the conventional cell.", "The remaining notes are on the crystal's structure and ground state.", "Without spin–orbit coupling, the gap in r²SCAN+rVV10 of a halide of Tl or Pb is typically about 10% too narrow.", "With spin–orbit coupling a gap in r²SCAN+rVV10 is usually too narrow, so it needn't be nearer the real one than the gap without."], "structure": {"cell": {"a": 6.914, "b": 7.256, "c": 9.336, "beta": 109.62}, "sites": [["Tl", "2e", 0.1979, 0.25, 0.0363], ["Zn", "2e", 0.7965, 0.25, 0.2167], ["In", "2e", 0.2833, 0.25, 0.5795], ["Br", "2e", 0.5691, 0.25, 0.3598], ["Br", "2e", 0.6283, 0.25, 0.9458], ["Br", "4f", -0.0295, 0.0075, 0.7121]], "relaxed_in": "r²SCAN+rVV10", "starting_structure": "a calculated one from the Alexandria database"}, "values": {"electron_mass_mₑ": 0.54, "electron_masses_by_direction_mₑ": {"along b": 0.45, "at 15° from c": 0.46, "at 15° from the normal to the bc plane": 0.81}, "electron_density_of_states_mass_mₑ": 0.86, "effective_density_of_conduction_states_at_300_K_per_cm3": 2e+19, "conduction_bottom_at": "near k = (0.49, 0.33, 0)", "distance_to_the_next_conduction_band_eV": 0.17, "hole_mass_mₑ": 1.2, "hole_masses_by_direction_mₑ": {"at 4° from c": 0.87, "along b": 1.1, "at 4° from the normal to the bc plane": 2.1}, "hole_density_of_states_mass_mₑ": 2.0, "effective_density_of_valence_states_at_300_K_per_cm3": 7.2e+19, "valence_top_at": "zone-boundary point k = (0, 0.5, 0.5)", "distance_to_the_next_valence_band_eV": 0.0}, "ground_state": {"method": "r²SCAN+rVV10", "program": "dft", "energy_above_hull_meV_per_atom": 4, "magnetic_order": "none"}, "run_times": {"this_property": ["r²SCAN+rVV10 single point with band energies, 6 runs (14 atoms, 24 k-points): from 7 s (bands at 42 k-points) to 47 s (bands at 320 k-points) on 16 vCPUs (Intel Xeon), summing to 2.1 min.", "r²SCAN+rVV10 single point with band energies (14 atoms, 24 k-points, bands at 2 k-points): 13 s on 4 vCPUs (Intel Xeon).", "BoltzTraP2, band interpolation and Boltzmann transport (14 atoms, 5 bands, 687 irreducible k-points): 16 s on 4 vCPUs (AMD EPYC).", "Together these used 35 vCPU-minutes."]}}